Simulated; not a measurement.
{"formula": "Ba", "space_group": "Im-3m", "property": "sound speeds, the Debye temperature, and rough estimates of the thermal conductivity", "method": {"name": "Christoffel's equation for sound, starting from the crystal as relaxed in revPBE", "program": "dft", "run_in": "revPBE", "by_quantity": ["Debye temperature, longitudinal speed of sound, transverse speed of sound: revPBE, from the elastic constants"], "in_general": "The elastic constants, from strained cells in the ground state's own method, give the speeds and the Debye temperature. Cahill's model gives the conductivity of a glass, and Slack's formula a rough one for the crystal, with no scattering calculated and the anharmonicity guessed from Poisson's ratio. In our test on 51 measured crystals, with r²SCAN's elastic constants, Slack's was typically off by a factor of 2.6, either way. The ground state's own program gives the stresses. Our own scripts fit the elastic constants to them, and apply the published formulas."}, "values": {"longitudinal_sound_speed_of_a_polycrystal_in_km/s": 2.1, "shear_sound_speed_of_a_polycrystal_in_km/s": 1.24, "Debye_mean_of_the_sound_speeds_in_km/s": 1.31, "highest_sound_speed_in_any_direction_in_km/s": 2.48, "lowest_sound_speed_in_any_direction_in_km/s": 0.77, "acoustic_impedance_of_a_polycrystal_in_MRayl": 7.2, "Debye_temperature_from_the_elastic_constants_in_K": 96, "least_lattice_thermal_conductivity_at_300_K_by_Cahill's_model_in_W/(m_K)": 0.15, "lattice_thermal_conductivity_at_300_K_by_Slack's_formula_in_W/(m_K)": null}, "structure": {"cell": {"a": 5.118}, "sites": [["Ba", "2a", 0, 0, 0]], "relaxed_in": "revPBE", "starting_structure": "a measured one from the Crystallography Open Database"}, "notes_on_the_results": {"notes": ["Sound, from the elastic constants by the DFT code's revPBE: in a polycrystal 2.10 km/s lengthwise and 1.24 in shear, from a bulk modulus of 8.1 GPa, a shear modulus of 5.2 GPa and a density of 3.40 g/cm³. Its acoustic impedance is 7.2 MRayl.", "The three waves' speeds in km/s are 1.78, 1.68 and 1.68 along a. Over all directions they range from 0.77 to 2.48.", "Debye temperature: 96 K, from a mean speed of 1.31 km/s, which is over the single crystal's directions and weights the slowest waves most.", "Cahill's model gives 0.15 W/(m K) at 300 K for the conductivity that its lattice would have as a glass, which is roughly the least that it could have.", "In revPBE it is a metal, whose electrons carry and scatter heat, so Slack's estimate is left out."]}, "run_times": {"this_calculation": ["revPBE relaxation in a fixed cell for the elastic constants, 2 runs (1 atom, 19×19×19 k-mesh, 1 step): 8 s each on 4 vCPUs (AMD EPYC)."]}}